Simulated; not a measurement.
{"material": "A free film of polar orthorhombic (Pca2₁) ZrO2 with (010) faces, 6 layers of cations thick, at -1.5% biaxial strain, bare", "series": ["A free film of polar orthorhombic (Pca2₁) ZrO2 with (010) faces, 6 layers of cations thick, bare. What changes is the strain.", "A free film of a compound in the phase polar orthorhombic (Pca2₁) with (010) faces, 6 layers of cations thick, at -1.5% biaxial strain, bare. What changes is the compound.", "A free film of ZrO2 with faces that come from the fluorite cube's {100}, 6 layers of cations thick, at -1.5% biaxial strain, bare. What changes is the phase and its face."], "method": "Plane-wave PAW DFT in VASP 6.6.1, with static nuclei and a 600 eV cutoff, on a neutral periodic film of Zr12O24 with 14 Å of vacuum and a dipole correction. It was cut from the crystal's r²SCAN+rVV10 structure (indexed on a cell of 5.273, 5.062 and 5.085 Å at 90.0°, 90.0° and 90.0°), with a face of 5.008 × 5.194 Å at 90.0°. Energies are on a 2×2 k-mesh that is shifted off Γ. Levels are on a 2×2 one with Γ, which can miss a band's edge, and so are HSE06's energies, as differences from r²SCAN+rVV10's. One-shot HSE06 is HSE06's energy and levels on r²SCAN+rVV10's orbitals, without self-consistency. There is no vibrational energy, substrate or electrode. The learned potential PET-MAD, with an electrostatic term of ours, relaxed 151 arrangements of a face on 1 cut between the layers of cations, with the inside held, and then 28 whole films. It also relaxed 43 starts made from the forms that like films take at another thickness or strain, in a smaller cell or in a like compound. This film comes from such a start. With steps from PET-MAD, r²SCAN+rVV10 relaxed 9 structures, and this is the lowest that keeps the phase. The others ended +0.11, +0.25, +0.33, +0.38, -0.59, -1.09, -1.32 and -1.38 eV from it. No larger cell was searched, and no other phase unless this film or a like one fell into it. Every atom was free, with no symmetry. The other functionals' values are single points on that structure and on its crystal's. By our own marks, a film keeps its phase if at most a twentieth of its middle layers' bonds break, as few are new, and as vectors they lie within 0.35 Å of the crystal's on average. A bond that moves by over 1.2 Å counts as broken.", "known_errors": ["r²SCAN+rVV10's bare surface energies, as means over Wulff shapes, against 17 measured on oxides, nearly all by calorimetry on powders: 28% off on average (our mark is 25%), and 7 are too large in size; the changes between them are 79% off (mark 50%), and 37 of 49 go the right way. This missed our marks. The measurements disagree too: monoclinic ZrO2 has 3.45 J/m² by its heat of solution (Radha et al., 2009), and 1.93 by that of adsorbing water (Drazin and Castro, 2015).", "r²SCAN+rVV10's shifts of the outer atoms, against 18 from diffraction on TiO2, Al2O3, MgO and ZnO: 64% off on average (our mark is 40%), and 12 are too large in size; 16 of 18 have the right sign. This missed our marks.", "The crystals' ionisation energies in HSE06, one-shot or self-consistent, against 9 from photoemission on oxides and GaN: 7% off on average (our mark is 10%), and 3 are too large in size; the changes between them are 71% off (mark 50%), and 24 of 27 go the right way. This missed our marks.", "A search with twice the effort, from another seed, found a lower form, by over 0.02 J/m², in 0 of 40 bare films that keep their phase. The largest gain was 0.00 J/m², or 0% of their mean surface energy.", "The records give the forms so found, but a film with no such start may have missed as much.", "In PBEsol, Quantum ESPRESSO's energies for each area differ from VASP's by 1.1% on average, in 82 of our bare films.", "On average over the 319 of our bare ZrO2 films that had both, one-shot HSE06 differs from self-consistent HSE06 by 0.2% in the energy for each area, +0.05 eV (+0.6%) in the ionisation energy and +0.12 eV (+2.4%) in the gap."], "doubts": ["Some of these results are doubtful; see the notes after them."], "thickness_at_the_crystal's_density_nm": 1.54, "r²SCAN+rVV10_phase": "Of the 44 bonds that its middle has as cut, it has broken 2, and it has made 0 new. As vectors they lie 0.30 Å from the crystal's. The coordination there is 6.2. So it passes our marks. It is only metastable, as another film that was found lies 1.38 eV a cell (115 meV per cation) lower in r²SCAN+rVV10, at the same lattice. Of the 44 bonds that that one's middle has as cut, it has broken 7, and it has made 3 new. As vectors they lie 0.75 Å from the crystal's. The coordination there is 6.4. So it has left its phase, as it was cut. Of the compound's crystals that we calculated, each turned and strained to fit, the nearest to its middle is monoclinic (P2₁/c), with the atoms a root-mean-square 0.16 Å off, and the next is non-polar orthorhombic (Pbcn), at 0.30 Å. That is no close fit.", "energies": {"about": "The film's energy over that of its crystal under the same strain, for the area of its two faces, so it's their mean.", "excess_energy_J_per_m2": {"r²SCAN+rVV10": 2.086, "r²SCAN": 1.804, "PBEsol": 1.771, "LDA": 2.116, "one-shot HSE06": 1.698, "HSE06": 1.697, "spread_as_percent_of_the_main_value": 20}, "the_compound's_usual_phase": "monoclinic (P2₁/c)", "the_film's_energy_over_that_phase's_crystal_meV_per_cation": {"r²SCAN+rVV10": 618.6, "r²SCAN": 563.7, "PBEsol": 543.5, "LDA": 605.8, "one-shot HSE06": 539.0, "HSE06": 538.9}, "its_own_crystal's_part_of_that_meV_per_cation": {"r²SCAN+rVV10": 54.0, "r²SCAN": 75.6, "PBEsol": 64.1, "LDA": 33.2, "one-shot HSE06": 79.4, "HSE06": 79.7}}, "r²SCAN+rVV10_stress": {"about": "The film's stress beyond its crystal's, as the mean of its two faces. It's positive where a face would shrink, and x is along the cell's first axis.", "excess_stress_N_per_m": {"xx": 3.3, "yy": 6.77, "xy": 0.03}, "the_crystal's_own_GPa": {"xx": -6.04, "yy": -6.16, "xy": 0.01}}, "r²SCAN+rVV10_polarisation": {"cations'_mean_shift_against_the_anions_along_x_y_and_the_normal_A": {"in_the_crystal": [-0.305, 0.0, 0.0], "in_the_film's_middle": [-0.244, 0.0, 0.0]}, "about_that_shift": "The film's is the crystal's, plus the mean change in each middle cation's offset from the centre of the 8 anions that are its nearest in the unstrained crystal.", "that_shift_in_the_middle_along_the_crystal's_as_percent_of_it": 80}, "levels_eV": {"the_top's_vacuum_over_the_bottom's": {"r²SCAN+rVV10": -0.01, "r²SCAN": -0.01, "PBEsol": -0.01, "LDA": -0.01, "HSE06": -0.01}, "about_the_edges": "Against the vacuum beside each face. The film's own edges are its last filled and first empty levels, wherever in the film they lie. The crystal's edges are those of the bulk, placed by the mean potential at the middle layers' cations, so they leave out surface states and confinement.", "the_film's_own_edges": {"r²SCAN+rVV10": {"top": {"ionisation_energy": 7.5, "electron_affinity": 3.64}, "bottom": {"ionisation_energy": 7.51, "electron_affinity": 3.65}, "gap": 3.86}, "one-shot HSE06": {"top": {"ionisation_energy": 8.27, "electron_affinity": 3.19}, "bottom": {"ionisation_energy": 8.28, "electron_affinity": 3.2}, "gap": 5.07}, "HSE06": {"top": {"ionisation_energy": 8.22, "electron_affinity": 3.27}, "bottom": {"ionisation_energy": 8.23, "electron_affinity": 3.28}, "gap": 4.96}}, "the_crystal's_edges": {"r²SCAN+rVV10": {"top": {"ionisation_energy": 7.62, "electron_affinity": 3.15}, "bottom": {"ionisation_energy": 7.63, "electron_affinity": 3.16}, "gap": 4.47}, "one-shot HSE06": {"top": {"ionisation_energy": 8.37, "electron_affinity": 2.68}, "bottom": {"ionisation_energy": 8.39, "electron_affinity": 2.69}, "gap": 5.69}, "HSE06": {"top": {"ionisation_energy": 8.37, "electron_affinity": 2.77}, "bottom": {"ionisation_energy": 8.39, "electron_affinity": 2.78}, "gap": 5.61}}}, "r²SCAN+rVV10_structure": {"about": "Coordinations are Hoppe's effective ones, with their weighted bond lengths. An anion's charge is Bader's, with its hydrogens'. A face's anions are those down to 1.2 Å under its outer layer of cations.", "space_group_within_0.05_A": "P2_1", "its_cut_leaves_two_like_faces": true, "the_crystal": {"coordination": 6.8, "bond_A": 2.139, "bader_charge_e": 2.68, "anions": ["4 O on 3 cations at 2.11 Å, -1.33 e", "4 O on 4 cations at 2.18 Å, -1.34 e"]}, "layers_of_cations_from_the_top": {"coordination": [4.9, 6.3, 6.2, 6.2, 6.3, 4.9], "bond_A": [2.067, 2.13, 2.123, 2.123, 2.13, 2.067], "bader_charge_e": [2.6, 2.67, 2.67, 2.67, 2.67, 2.6]}, "spacings_between_them_A": [2.667, 2.565, 2.707, 2.565, 2.666], "their_changes_from_the_crystal's_percent": [-2.3, 7.5, -0.9, 7.5, -2.3], "each_face's_anions_and_any_foreign_ones_inside": {"top": ["2 O on 2 cations at 2.03 Å, -1.27 e", "1 O on 3 cations at 2.09 Å, -1.32 e", "1 O on 4 cations at 2.24 Å, -1.35 e"], "bottom": ["2 O on 2 cations at 2.03 Å, -1.27 e", "1 O on 3 cations at 2.09 Å, -1.32 e", "1 O on 4 cations at 2.25 Å, -1.35 e"]}, "cell_A": [[5.008, 0.0, 0.0], [0.0, 5.194, 0.0], [0.0, 0.0, 29.2]], "fractional_positions": {"O": "0.9422 0.2567 0.7602; 0.4601 0.7551 0.7543; 0.4401 0.2417 0.6964; 0.9863 0.7325 0.6908; 0.9492 0.2264 0.6719; 0.5025 0.7045 0.6627; 0.5181 0.2503 0.5996; 0.0347 0.6986 0.5960; 0.0107 0.1887 0.5875; 0.5581 0.7656 0.5734; 0.1560 0.3782 0.5149; 0.6246 0.1477 0.5096; 0.1244 0.8520 0.4905; 0.6559 0.6215 0.4851; 0.0581 0.2341 0.4267; 0.5104 0.8112 0.4125; 0.5345 0.3012 0.4040; 0.0176 0.7495 0.4004; 0.0021 0.2956 0.3374; 0.4483 0.7735 0.3281; 0.4857 0.2674 0.3092; 0.9391 0.7581 0.3036; 0.9593 0.2446 0.2457; 0.4411 0.7431 0.2398", "Zr": "0.1828 0.0101 0.7280; 0.7023 0.5016 0.7230; 0.2325 0.4423 0.6381; 0.7652 0.9439 0.6303; 0.7857 0.4675 0.5465; 0.2878 0.0182 0.5462; 0.7876 0.9816 0.4538; 0.2854 0.5324 0.4535; 0.2648 0.0561 0.3698; 0.7318 0.5578 0.3619; 0.2014 0.4982 0.2771; 0.6819 0.9897 0.2720"}}, "notes_on_the_results": {"doubts": ["Any faces with which it leaves its phase are passed over, so its faces needn't be those that it has at other thicknesses.", "It lies on another cut of the crystal than the one that breaks the fewest bonds, on which it ended higher or left its phase. Like films may lie on either cut, and a difference between them can be mainly due to that.", "Though it passes our marks, it may lie between the polar and antipolar phases, so its energy and stress aren't counted as its faces' own.", "No barrier towards the lower film was calculated, so this one may only rest on a shoulder on the way there."]}, "run_times": ["a crystal's r²SCAN+rVV10 relaxation in VASP, with steps from PET-MAD, 11 runs (12 to 24 atoms): 274 to 1,537 s each on 16 vCPUs (AMD EPYC, Intel Xeon).", "a search of the faces with the learned potential PET-MAD, 2 runs (36 atoms): 106 to 235 s each on 16 vCPUs (Intel Xeon).", "a film's r²SCAN+rVV10 relaxation in VASP, with steps from PET-MAD, 9 runs (36 atoms): 377 to 1,889 s each on 16 vCPUs (AMD EPYC, Intel Xeon).", "relaxations with the learned potential PET-MAD, 7 runs (36 atoms): 41 to 67 s each on 8 vCPUs (AMD EPYC, Intel Xeon).", "a film's single points in VASP, in r²SCAN+rVV10, r²SCAN, PBEsol and the LDA, with Bader's charges by critic2 (36 atoms): 726 s on 16 vCPUs (Intel Xeon).", "a film's one-shot HSE06 single point in VASP, after one in r²SCAN+rVV10 (36 atoms): 329 s on 16 vCPUs (Intel Xeon).", "a film's HSE06 single point in VASP, after one in r²SCAN+rVV10 (36 atoms): 1,665 s on 32 vCPUs (Intel Xeon).", "a crystal's single points in VASP, in r²SCAN+rVV10, r²SCAN, PBEsol and the LDA, with Bader's charges by critic2, 2 runs (12 atoms): 230 to 240 s each on 8 vCPUs (AMD EPYC).", "a crystal's one-shot HSE06 single point in VASP, after one in r²SCAN+rVV10, 4 runs (12 atoms): 86 to 197 s each on 8 vCPUs (AMD EPYC).", "a crystal's HSE06 single point in VASP, after one in r²SCAN+rVV10, 2 runs (12 atoms): 710 to 833 s each on 16 vCPUs (AMD EPYC, Intel Xeon).", "a crystal's single points in VASP, in r²SCAN+rVV10, r²SCAN, PBEsol and the LDA, with Bader's charges by critic2, 2 runs (12 atoms): 179 to 240 s each on 16 vCPUs (AMD EPYC).", "a crystal's HSE06 single point in VASP, after one in r²SCAN+rVV10, 2 runs (12 atoms): 1,148 to 1,197 s each on 32 vCPUs (AMD EPYC).", "a crystal's r²SCAN+rVV10 relaxation in VASP, with steps from PET-MAD, 2 runs (12 atoms): 330 to 446 s each on 8 vCPUs (Intel Xeon)."]}